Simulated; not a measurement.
{"formula": "Sr3La3Si4", "space_group": "Amm2", "property": "magnetic moments under pressure", "method": {"name": "r²SCAN, from cells of slightly less and more volume with the shape and atoms relaxed, at 0 K", "program": "dft", "known_error": "In our tests of r²SCAN on three strongly magnetic metals, the net moment's fall with pressure was within 12% of the measured one in two of them, but three times too small in YFe₂, and in 29 crystals whose d ln m/d ln V was 1 or more, another meta-GGA found no magnetic order in half, and typically differed by a factor of two in the rest."}, "caution": "The crystal's structure or ground state is in some doubt; see the notes after the results.", "values": {"log_moment_slope_with_log_volume": 1.1, "hydrostatic_bulk_modulus_GPa": 47.4}, "structure": {"cell": {"a": 4.603, "b": 11.262, "c": 11.482}, "sites": [["Sr", "2a", 0, 0, 0], ["Sr", "4e", 0.5, 0.2479, 0.0766], ["La", "2a", 0, 0, 0.6544], ["La", "4d", 0, 0.174, 0.328], ["Si", "2b", 0.5, 0, 0.2275], ["Si", "2b", 0.5, 0, 0.437], ["Si", "4e", 0.5, 0.1085, 0.8198]], "relaxed_in": "r²SCAN", "starting_structure": "a calculated one from the Alexandria database"}, "ground_state": {"method": "r²SCAN", "program": "dft", "energy_above_hull_meV_per_atom": 36, "magnetic_order": "antiferromagnetic"}, "notes_on_the_results": {"notes": ["With 2% less and more volume (steps of 0.02 in ln V), and the shape and atoms relaxed, in the same magnetic order, the pressure changes by +0.98 and −0.91 GPa, which is a bulk modulus of 47.4 GPa. Each 1% of volume changes a by 0.35%, b by 0.30% and c by 0.36%.", "The integral of the spin density's size, which is 0.17 μB per atom, changes by −2.50% when squeezed and by +1.89% when stretched, so d ln m/d ln V is 1.10.", "The remaining notes are on the crystal's structure and ground state.", "Only some starts reach its moments, and DFT often gives such a metal moments that the real one lacks, so this one's may not be real."]}, "run_times": {"this_property": ["r²SCAN relaxation in a fixed cell, 6 runs (20 atoms, 144 k-points, spin-polarised): from 71 s (1 step) to 3.2 min (4 steps) on 16 vCPUs (Intel Xeon), summing to 14 min."]}}